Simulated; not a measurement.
{"series": "A film of a wurtzite-type crystal (0001), 8 cation planes thick, at the polar bulk's lattice, between W(110) electrodes", "what_changes": "the film", "about": "These values are gathered from the members' own records, and the series may have further members that aren't given here. A pair of members is compared in the methods that have both. The methods disagree on it if two put it in opposite orders, each by more than any stated margin, and it's otherwise too close to tell if one is within that margin. Signs are counted likewise. A percentage is null where the mean size is within the margin. Agreement between methods doesn't show that they're right.", "quantities": [{"quantity": "the electron barrier at the top electrode, with the polarisation pointing towards it, with HSE06's band edges, in eV", "methods_and_checks": ["Each is a shorted, periodic stack at 0 K, relaxed in r²SCAN+rVV10 in VASP from one domain, with interfaces that the learned potential PET-MAD proposed. The other methods are single points on that structure. The electrodes are strained onto the film, by amounts and in cells that can differ between members. An alloy is one ordered arrangement. A stack with an electrode of pure Fe, Co or Ni has collinear spin, and any other has no spin, even if it's magnetic. A barrier is the distance from the Fermi level to the film's band edge, extrapolated to its outermost cations along the straight line of the electrostatic potential at its middle's atoms, whose slope is the field. In a polar (001) fluorite that line is fitted with a tail from each face, which falls to 31% a plane, so its field is the one that the middle would have without the faces' distortions. The values with HSE06's edges are r²SCAN+rVV10's, moved by HSE06's shift of the edge in the film's bulk, so for one bulk their changes are r²SCAN+rVV10's own. These ideal interfaces miss our marks against measured ones, which are rough, oxidised and full of defects. Our 52 barriers with HSE06's edges are a mean of 0.6 eV (28%) off, counting three that we couldn't calculate as wholly wrong, and their changes between electrodes 0.47 eV (94%), with 71% of signs right. In GaN the Fermi level always came out too near the valence band, by up to 1.2 eV. In our own tests, HSE06 in the whole stack differed from its edges alone by a mean of 0.15 eV, and by up to 0.7 (25%). An electrode twice as thick moved two stacks' barriers by up to 0.07 eV (3%), and Quantum ESPRESSO matched VASP's PBEsol barriers to a mean of 0.01 eV (under 1%). Faces of nearly the same energy can have very different barriers, and the search can miss a lower one. Between HfO₂, Hf₀.₅Zr₀.₅O₂ and ZrO₂ on one electrode, beyond the usual shift between those films, 30% of the barriers differed by over 0.25 eV (14% of their mean), and the worst by 2.5 eV, which can reverse the change on switching. So such a difference may come from the face that was found, and not from the film or electrode."], "members": [{"member": "AlN", "note": "Its cell has 42 Å², with an electrode strained by up to 2%. It has doubts on the k-mesh.", "HSE06's edges on r²SCAN+rVV10's line-up": 3.05}, {"member": "Al₀.₆₇Sc₀.₃₃N", "note": "Its cell has 83 Å², with an electrode strained by up to 5%.", "HSE06's edges on r²SCAN+rVV10's line-up": 1.84}, {"member": "Al₀.₇₅Sc₀.₂₅N", "note": "Its cell has 72 Å², with an electrode strained by up to 7%.", "HSE06's edges on r²SCAN+rVV10's line-up": 2.63}, {"member": "Al₀.₇₅Y₀.₂₅N", "note": "Its cell has 75 Å², with an electrode strained by up to 5%. The film is reconstructed at the face that the polarisation points towards, which can move a barrier by several tenths of an eV. ", "HSE06's edges on r²SCAN+rVV10's line-up": 1.72}, {"member": "GaN", "note": "Its cell has 44 Å², with an electrode strained by up to 3%. The film is reconstructed at the face that the polarisation points towards, which can move a barrier by several tenths of an eV. It has doubts on carriers that may spill into the film in r²SCAN+rVV10. ", "HSE06's edges on r²SCAN+rVV10's line-up": 1.72}, {"member": "Ga₀.₆₇Sc₀.₃₃N", "note": "Its cell has 85 Å², with an electrode strained by up to 5%. ", "HSE06's edges on r²SCAN+rVV10's line-up": 2.13}, {"member": "ZnO", "note": "Its cell has 45 Å², with an electrode strained by up to 4%. The film is reconstructed at the face that the polarisation points towards, which can move a barrier by several tenths of an eV. It has doubts on the k-mesh and carriers that may spill into the film in r²SCAN+rVV10. ", "HSE06's edges on r²SCAN+rVV10's line-up": -0.19}, {"member": "Zn₀.₆₇Mg₀.₃₃O", "note": "Its cell has 82 Å², with an electrode strained by up to 6%. The film is reconstructed at the face that the polarisation points towards, which can move a barrier by several tenths of an eV. It has doubts on the k-mesh. ", "HSE06's edges on r²SCAN+rVV10's line-up": 0.39}]}, {"quantity": "the electron barrier at the top electrode, with the polarisation pointing towards it, in eV", "methods_and_checks": ["Each is a shorted, periodic stack at 0 K, relaxed in r²SCAN+rVV10 in VASP from one domain, with interfaces that the learned potential PET-MAD proposed. The other methods are single points on that structure. The electrodes are strained onto the film, by amounts and in cells that can differ between members. An alloy is one ordered arrangement. A stack with an electrode of pure Fe, Co or Ni has collinear spin, and any other has no spin, even if it's magnetic. A barrier is the distance from the Fermi level to the film's band edge, extrapolated to its outermost cations along the straight line of the electrostatic potential at its middle's atoms, whose slope is the field. In a polar (001) fluorite that line is fitted with a tail from each face, which falls to 31% a plane, so its field is the one that the middle would have without the faces' distortions. These ideal interfaces miss our marks against measured ones, which are rough, oxidised and full of defects. Our 52 barriers with HSE06's edges are a mean of 0.6 eV (28%) off, counting three that we couldn't calculate as wholly wrong, and their changes between electrodes 0.47 eV (94%), with 71% of signs right. In GaN the Fermi level always came out too near the valence band, by up to 1.2 eV. In our own tests, HSE06 in the whole stack differed from its edges alone by a mean of 0.15 eV, and by up to 0.7 (25%). An electrode twice as thick moved two stacks' barriers by up to 0.07 eV (3%), and Quantum ESPRESSO matched VASP's PBEsol barriers to a mean of 0.01 eV (under 1%). Faces of nearly the same energy can have very different barriers, and the search can miss a lower one. Between HfO₂, Hf₀.₅Zr₀.₅O₂ and ZrO₂ on one electrode, beyond the usual shift between those films, 30% of the barriers differed by over 0.25 eV (14% of their mean), and the worst by 2.5 eV, which can reverse the change on switching. So such a difference may come from the face that was found, and not from the film or electrode."], "members": [{"member": "AlN", "note": "Its cell has 42 Å², with an electrode strained by up to 2%. It has doubts on the k-mesh.", "r²SCAN+rVV10": 2.96, "PBEsol": 2.49, "LDA": 2.56, "RPBE": 2.58, "TASK": 3.75}, {"member": "Al₀.₆₇Sc₀.₃₃N", "note": "Its cell has 83 Å², with an electrode strained by up to 5%.", "r²SCAN+rVV10": 1.5, "PBEsol": 1.23, "LDA": 1.18, "RPBE": 1.34, "TASK": 1.87}, {"member": "Al₀.₇₅Sc₀.₂₅N", "note": "Its cell has 72 Å², with an electrode strained by up to 7%.", "r²SCAN+rVV10": 2.3, "PBEsol": 1.97, "LDA": 1.9, "RPBE": 2.09, "TASK": 2.68}, {"member": "Al₀.₇₅Y₀.₂₅N", "note": "Its cell has 75 Å², with an electrode strained by up to 5%. The film is reconstructed at the face that the polarisation points towards, which can move a barrier by several tenths of an eV. ", "r²SCAN+rVV10": 1.62, "PBEsol": 1.26, "LDA": 1.3, "RPBE": 1.36}, {"member": "GaN", "note": "Its cell has 44 Å², with an electrode strained by up to 3%. The film is reconstructed at the face that the polarisation points towards, which can move a barrier by several tenths of an eV. It has doubts on carriers that may spill into the film in r²SCAN+rVV10. ", "r²SCAN+rVV10": 1.35, "PBEsol": 1.05, "LDA": 1.08, "RPBE": 1.13}, {"member": "Ga₀.₆₇Sc₀.₃₃N", "note": "Its cell has 85 Å², with an electrode strained by up to 5%. ", "r²SCAN+rVV10": 1.8, "PBEsol": 1.53, "LDA": 1.57, "RPBE": 1.63}, {"member": "ZnO", "note": "Its cell has 45 Å², with an electrode strained by up to 4%. The film is reconstructed at the face that the polarisation points towards, which can move a barrier by several tenths of an eV. It has doubts on the k-mesh and carriers that may spill into the film in r²SCAN+rVV10. ", "r²SCAN+rVV10": -0.63, "PBEsol": -0.77, "LDA": -0.76, "RPBE": -0.69}, {"member": "Zn₀.₆₇Mg₀.₃₃O", "note": "Its cell has 82 Å², with an electrode strained by up to 6%. The film is reconstructed at the face that the polarisation points towards, which can move a barrier by several tenths of an eV. It has doubts on the k-mesh. ", "r²SCAN+rVV10": 0.0, "PBEsol": -0.16, "LDA": -0.15, "RPBE": -0.07}], "agreement": {"margin": 0.05, "all methods": {"on_each_member's_sign": {"agree": 7, "disagree": 0, "too_close_to_tell": 1}, "on_each_pair's_order": {"agree": 27, "disagree": 0, "too_close_to_tell": 1}}, "PBEsol against r²SCAN+rVV10": {"on_each_member's_sign": {"agree": 7, "disagree": 0, "too_close_to_tell": 1}, "on_each_pair's_order": {"agree": 27, "disagree": 0, "too_close_to_tell": 1}, "mean_difference": -0.287, "mean_absolute_difference_as_percent_of_the_mean_size": 18.9, "mean_absolute_difference_in_changes_between_members_as_percent_of_their_mean_size": 9.2}, "LDA against r²SCAN+rVV10": {"on_each_member's_sign": {"agree": 7, "disagree": 0, "too_close_to_tell": 1}, "on_each_pair's_order": {"agree": 28, "disagree": 0}, "mean_difference": -0.277, "mean_absolute_difference_as_percent_of_the_mean_size": 18.3, "mean_absolute_difference_in_changes_between_members_as_percent_of_their_mean_size": 9.1}, "RPBE against r²SCAN+rVV10": {"on_each_member's_sign": {"agree": 7, "disagree": 0, "too_close_to_tell": 1}, "on_each_pair's_order": {"agree": 27, "disagree": 0, "too_close_to_tell": 1}, "mean_difference": -0.191, "mean_absolute_difference_as_percent_of_the_mean_size": 12.6, "mean_absolute_difference_in_changes_between_members_as_percent_of_their_mean_size": 9.0}, "TASK against r²SCAN+rVV10": {"on_each_member's_sign": {"agree": 3, "disagree": 0}, "on_each_pair's_order": {"agree": 3, "disagree": 0}, "mean_difference": 0.513, "mean_absolute_difference_as_percent_of_the_mean_size": 22.8, "mean_absolute_difference_in_changes_between_members_as_percent_of_their_mean_size": 28.8}}}, {"quantity": "the electron barrier at the top electrode, with the polarisation pointing away from it, with HSE06's band edges, in eV", "methods_and_checks": ["Each is a shorted, periodic stack at 0 K, relaxed in r²SCAN+rVV10 in VASP from one domain, with interfaces that the learned potential PET-MAD proposed. The other methods are single points on that structure. The electrodes are strained onto the film, by amounts and in cells that can differ between members. An alloy is one ordered arrangement. A stack with an electrode of pure Fe, Co or Ni has collinear spin, and any other has no spin, even if it's magnetic. A barrier is the distance from the Fermi level to the film's band edge, extrapolated to its outermost cations along the straight line of the electrostatic potential at its middle's atoms, whose slope is the field. In a polar (001) fluorite that line is fitted with a tail from each face, which falls to 31% a plane, so its field is the one that the middle would have without the faces' distortions. The values with HSE06's edges are r²SCAN+rVV10's, moved by HSE06's shift of the edge in the film's bulk, so for one bulk their changes are r²SCAN+rVV10's own. These ideal interfaces miss our marks against measured ones, which are rough, oxidised and full of defects. Our 52 barriers with HSE06's edges are a mean of 0.6 eV (28%) off, counting three that we couldn't calculate as wholly wrong, and their changes between electrodes 0.47 eV (94%), with 71% of signs right. In GaN the Fermi level always came out too near the valence band, by up to 1.2 eV. In our own tests, HSE06 in the whole stack differed from its edges alone by a mean of 0.15 eV, and by up to 0.7 (25%). An electrode twice as thick moved two stacks' barriers by up to 0.07 eV (3%), and Quantum ESPRESSO matched VASP's PBEsol barriers to a mean of 0.01 eV (under 1%). Faces of nearly the same energy can have very different barriers, and the search can miss a lower one. Between HfO₂, Hf₀.₅Zr₀.₅O₂ and ZrO₂ on one electrode, beyond the usual shift between those films, 30% of the barriers differed by over 0.25 eV (14% of their mean), and the worst by 2.5 eV, which can reverse the change on switching. So such a difference may come from the face that was found, and not from the film or electrode."], "members": [{"member": "AlN", "note": "Its cell has 42 Å², with an electrode strained by up to 2%. It has doubts on the k-mesh.", "HSE06's edges on r²SCAN+rVV10's line-up": 2.2}, {"member": "Al₀.₆₇Sc₀.₃₃N", "note": "Its cell has 83 Å², with an electrode strained by up to 5%.", "HSE06's edges on r²SCAN+rVV10's line-up": 1.32}, {"member": "Al₀.₇₅Sc₀.₂₅N", "note": "Its cell has 72 Å², with an electrode strained by up to 7%.", "HSE06's edges on r²SCAN+rVV10's line-up": 1.73}, {"member": "Al₀.₇₅Y₀.₂₅N", "note": "Its cell has 75 Å², with an electrode strained by up to 5%. The film is reconstructed at the face that the polarisation points towards, which can move a barrier by several tenths of an eV. ", "HSE06's edges on r²SCAN+rVV10's line-up": 0.87}, {"member": "GaN", "note": "Its cell has 44 Å², with an electrode strained by up to 3%. The film is reconstructed at the face that the polarisation points towards, which can move a barrier by several tenths of an eV. It has doubts on carriers that may spill into the film in r²SCAN+rVV10. ", "HSE06's edges on r²SCAN+rVV10's line-up": 0.66}, {"member": "Ga₀.₆₇Sc₀.₃₃N", "note": "Its cell has 85 Å², with an electrode strained by up to 5%. ", "HSE06's edges on r²SCAN+rVV10's line-up": 1.45}, {"member": "ZnO", "note": "Its cell has 45 Å², with an electrode strained by up to 4%. The film is reconstructed at the face that the polarisation points towards, which can move a barrier by several tenths of an eV. It has doubts on the k-mesh and carriers that may spill into the film in r²SCAN+rVV10. ", "HSE06's edges on r²SCAN+rVV10's line-up": -0.37}, {"member": "Zn₀.₆₇Mg₀.₃₃O", "note": "Its cell has 82 Å², with an electrode strained by up to 6%. The film is reconstructed at the face that the polarisation points towards, which can move a barrier by several tenths of an eV. It has doubts on the k-mesh. ", "HSE06's edges on r²SCAN+rVV10's line-up": -0.31}]}, {"quantity": "the electron barrier at the top electrode, with the polarisation pointing away from it, in eV", "methods_and_checks": ["Each is a shorted, periodic stack at 0 K, relaxed in r²SCAN+rVV10 in VASP from one domain, with interfaces that the learned potential PET-MAD proposed. The other methods are single points on that structure. The electrodes are strained onto the film, by amounts and in cells that can differ between members. An alloy is one ordered arrangement. A stack with an electrode of pure Fe, Co or Ni has collinear spin, and any other has no spin, even if it's magnetic. A barrier is the distance from the Fermi level to the film's band edge, extrapolated to its outermost cations along the straight line of the electrostatic potential at its middle's atoms, whose slope is the field. In a polar (001) fluorite that line is fitted with a tail from each face, which falls to 31% a plane, so its field is the one that the middle would have without the faces' distortions. These ideal interfaces miss our marks against measured ones, which are rough, oxidised and full of defects. Our 52 barriers with HSE06's edges are a mean of 0.6 eV (28%) off, counting three that we couldn't calculate as wholly wrong, and their changes between electrodes 0.47 eV (94%), with 71% of signs right. In GaN the Fermi level always came out too near the valence band, by up to 1.2 eV. In our own tests, HSE06 in the whole stack differed from its edges alone by a mean of 0.15 eV, and by up to 0.7 (25%). An electrode twice as thick moved two stacks' barriers by up to 0.07 eV (3%), and Quantum ESPRESSO matched VASP's PBEsol barriers to a mean of 0.01 eV (under 1%). Faces of nearly the same energy can have very different barriers, and the search can miss a lower one. Between HfO₂, Hf₀.₅Zr₀.₅O₂ and ZrO₂ on one electrode, beyond the usual shift between those films, 30% of the barriers differed by over 0.25 eV (14% of their mean), and the worst by 2.5 eV, which can reverse the change on switching. So such a difference may come from the face that was found, and not from the film or electrode."]}, {"quantity": "the upward polarisation in the film's middle, as a share of the bulk's at the same strain, after relaxing from the upward state", "methods_and_checks": ["Each is a shorted, periodic stack at 0 K, relaxed in r²SCAN+rVV10 in VASP from one domain, with interfaces that the learned potential PET-MAD proposed. The other methods are single points on that structure. The electrodes are strained onto the film, by amounts and in cells that can differ between members. An alloy is one ordered arrangement. A stack with an electrode of pure Fe, Co or Ni has collinear spin, and any other has no spin, even if it's magnetic. The barriers' changes on switching also miss our mark. Eight are a mean of 0.7 eV (130%) from measured ones, which is worse than guessing no change. SrRuO₃'s screening length on BaTiO₃ is 2.1 and 3.4 times two measured ones. An electrode twice as thick moved two stacks' changes by 0.05 eV (14 and 10%). Faces of nearly the same energy can have very different barriers, and the search can miss a lower one. Between HfO₂, Hf₀.₅Zr₀.₅O₂ and ZrO₂ on one electrode, beyond the usual shift between those films, 30% of the barriers differed by over 0.25 eV (14% of their mean), and the worst by 2.5 eV, which can reverse the change on switching. So such a difference may come from the face that was found, and not from the film or electrode."], "members": [{"member": "AlN", "note": "Its cell has 42 Å², with an electrode strained by up to 2%. It has doubts on the k-mesh.", "r²SCAN+rVV10": 1.02}, {"member": "Al₀.₆₇Sc₀.₃₃N", "note": "Its cell has 83 Å², with an electrode strained by up to 5%.", "r²SCAN+rVV10": 1.03}, {"member": "Al₀.₇₅Sc₀.₂₅N", "note": "Its cell has 72 Å², with an electrode strained by up to 7%.", "r²SCAN+rVV10": 1.03}, {"member": "Al₀.₇₅Y₀.₂₅N", "note": "Its cell has 75 Å², with an electrode strained by up to 5%. The film is reconstructed at the face that the polarisation points towards, which can move a barrier by several tenths of an eV. ", "r²SCAN+rVV10": 1.03}, {"member": "GaN", "note": "Its cell has 44 Å², with an electrode strained by up to 3%. The film is reconstructed at the face that the polarisation points towards, which can move a barrier by several tenths of an eV. It has doubts on carriers that may spill into the film in r²SCAN+rVV10. ", "r²SCAN+rVV10": 1.02}, {"member": "Ga₀.₆₇Sc₀.₃₃N", "note": "Its cell has 85 Å², with an electrode strained by up to 5%. ", "r²SCAN+rVV10": 1.02}, {"member": "ZnO", "note": "Its cell has 45 Å², with an electrode strained by up to 4%. The film is reconstructed at the face that the polarisation points towards, which can move a barrier by several tenths of an eV. It has doubts on the k-mesh and carriers that may spill into the film in r²SCAN+rVV10. ", "r²SCAN+rVV10": 1.01}, {"member": "Zn₀.₆₇Mg₀.₃₃O", "note": "Its cell has 82 Å², with an electrode strained by up to 6%. The film is reconstructed at the face that the polarisation points towards, which can move a barrier by several tenths of an eV. It has doubts on the k-mesh. ", "r²SCAN+rVV10": 1.02}]}, {"quantity": "the top electrode's electron barrier with the polarisation pointing away from it, less that with it pointing towards it, in eV", "methods_and_checks": ["Each is a shorted, periodic stack at 0 K, relaxed in r²SCAN+rVV10 in VASP from one domain, with interfaces that the learned potential PET-MAD proposed. The other methods are single points on that structure. The electrodes are strained onto the film, by amounts and in cells that can differ between members. An alloy is one ordered arrangement. A stack with an electrode of pure Fe, Co or Ni has collinear spin, and any other has no spin, even if it's magnetic. A barrier is the distance from the Fermi level to the film's band edge, extrapolated to its outermost cations along the straight line of the electrostatic potential at its middle's atoms, whose slope is the field. In a polar (001) fluorite that line is fitted with a tail from each face, which falls to 31% a plane, so its field is the one that the middle would have without the faces' distortions. A cubic electrode on a perovskite starts from one registry in both polarities, and otherwise each polarity has its own lowest interfaces. A change in their bonding can outweigh the imperfect screening, and reverse the sign. The barriers' changes on switching also miss our mark. Eight are a mean of 0.7 eV (130%) from measured ones, which is worse than guessing no change. SrRuO₃'s screening length on BaTiO₃ is 2.1 and 3.4 times two measured ones. An electrode twice as thick moved two stacks' changes by 0.05 eV (14 and 10%). Faces of nearly the same energy can have very different barriers, and the search can miss a lower one. Between HfO₂, Hf₀.₅Zr₀.₅O₂ and ZrO₂ on one electrode, beyond the usual shift between those films, 30% of the barriers differed by over 0.25 eV (14% of their mean), and the worst by 2.5 eV, which can reverse the change on switching. So such a difference may come from the face that was found, and not from the film or electrode."]}, {"quantity": "the top electrode's effective screening length, in Å", "methods_and_checks": ["Each is a shorted, periodic stack at 0 K, relaxed in r²SCAN+rVV10 in VASP from one domain, with interfaces that the learned potential PET-MAD proposed. The other methods are single points on that structure. The electrodes are strained onto the film, by amounts and in cells that can differ between members. An alloy is one ordered arrangement. A stack with an electrode of pure Fe, Co or Ni has collinear spin, and any other has no spin, even if it's magnetic. A barrier is the distance from the Fermi level to the film's band edge, extrapolated to its outermost cations along the straight line of the electrostatic potential at its middle's atoms, whose slope is the field. In a polar (001) fluorite that line is fitted with a tail from each face, which falls to 31% a plane, so its field is the one that the middle would have without the faces' distortions. The effective screening length is ε₀ times the barrier's change on switching, over the displacement field's. A cubic electrode on a perovskite starts from one registry in both polarities, and otherwise each polarity has its own lowest interfaces. A change in their bonding can outweigh the imperfect screening, and reverse the sign. The barriers' changes on switching also miss our mark. Eight are a mean of 0.7 eV (130%) from measured ones, which is worse than guessing no change. SrRuO₃'s screening length on BaTiO₃ is 2.1 and 3.4 times two measured ones. An electrode twice as thick moved two stacks' changes by 0.05 eV (14 and 10%). Faces of nearly the same energy can have very different barriers, and the search can miss a lower one. Between HfO₂, Hf₀.₅Zr₀.₅O₂ and ZrO₂ on one electrode, beyond the usual shift between those films, 30% of the barriers differed by over 0.25 eV (14% of their mean), and the worst by 2.5 eV, which can reverse the change on switching. So such a difference may come from the face that was found, and not from the film or electrode."]}, {"quantity": "the field along the polarisation, in MV/cm", "methods_and_checks": ["Each is a shorted, periodic stack at 0 K, relaxed in r²SCAN+rVV10 in VASP from one domain, with interfaces that the learned potential PET-MAD proposed. The other methods are single points on that structure. The electrodes are strained onto the film, by amounts and in cells that can differ between members. An alloy is one ordered arrangement. A stack with an electrode of pure Fe, Co or Ni has collinear spin, and any other has no spin, even if it's magnetic. A barrier is the distance from the Fermi level to the film's band edge, extrapolated to its outermost cations along the straight line of the electrostatic potential at its middle's atoms, whose slope is the field. In a polar (001) fluorite that line is fitted with a tail from each face, which falls to 31% a plane, so its field is the one that the middle would have without the faces' distortions. A cubic electrode on a perovskite starts from one registry in both polarities, and otherwise each polarity has its own lowest interfaces. A change in their bonding can outweigh the imperfect screening, and reverse the sign. The barriers' changes on switching also miss our mark. Eight are a mean of 0.7 eV (130%) from measured ones, which is worse than guessing no change. SrRuO₃'s screening length on BaTiO₃ is 2.1 and 3.4 times two measured ones. An electrode twice as thick moved two stacks' changes by 0.05 eV (14 and 10%). Faces of nearly the same energy can have very different barriers, and the search can miss a lower one. Between HfO₂, Hf₀.₅Zr₀.₅O₂ and ZrO₂ on one electrode, beyond the usual shift between those films, 30% of the barriers differed by over 0.25 eV (14% of their mean), and the worst by 2.5 eV, which can reverse the change on switching. So such a difference may come from the face that was found, and not from the film or electrode."]}]}